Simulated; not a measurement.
{"formula": "Rb3RuO3", "space_group": "Cmcm", "property": "magnetocrystalline anisotropy and orbital moments", "method": {"name": "r²SCAN with spin–orbit coupling, in the projected form, by second variation, and then self-consistently", "program": "dft", "known_error": "Our tests hardly cover such a crystal, and so don't give its error. r²SCAN has no unique form for spins that can tilt. On 60 random magnets with small cells, in the DFT code but with older PAW data and coarser k-meshes, the spin–orbit part in its multicollinear form, which we trust less, differed from the projected form's by a median of 21%, and had the other sign for 6."}, "notes": ["These values belong to the calculated collinear order, which may well not be the real one, and another order would have others.", "With 4d and 5d ions we have set three insulators against measurements, whose sizes are uncertain by a factor of two or three. For SrRu₂O₆ and NaOsO₃ r²SCAN gave the measured easy axis, but a smaller size, by up to about five times, or fifteen with canting left out. For (NH₄)₂ReF₆, with rubidium standing in for its ammonium, it gave about twice the size that a powder's susceptibility suggests, and the other sign.", "The anisotropy is for 0 K, and includes the dipolar energy. We haven't tested the orbital moments against measurements.", "An element's sites are numbered as they come in the structure.", "The remaining notes are on the crystal's structure and ground state.", "r²SCAN can choose the wrong magnetic order, or give one to a crystal that really has none."], "caution": "Some of these results are doubtful; see the notes after them.", "structure": {"cell": {"a": 9.418, "b": 11.452, "c": 5.821}, "sites": [["Rb", "4c", 0, 0.1086, 0.25], ["Rb", "8g", 0.2018, 0.3856, 0.25], ["Ru", "4c", 0, 0.7007, 0.25], ["O", "4c", 0, 0.8644, 0.25], ["O", "8g", 0.176, 0.6376, 0.25]], "relaxed_in": "r²SCAN", "starting_structure": "a calculated one from the Alexandria database"}, "values": {"anisotropy_constant_MJ_per_m3": 0.005, "anisotropy_energy_meV_per_magnetic_atom": 0.0049, "hard_axis": "a", "direction_is_clear_of_the_known_error": false, "orbital_moments_μB": {"spins along c": {"Ru": 0.055, "O2": 0.0}, "spins along b": {"Ru": 0.055, "O2": 0.002}}}, "ground_state": {"method": "r²SCAN", "program": "dft", "energy_above_hull_meV_per_atom": 0, "magnetic_order": "antiferromagnetic"}, "notes_on_the_results": {"notes": ["In the calculated order, spins are opposed in all of the Ru–Ru pairs at 5.44 Å and in all at 5.65 Å. The real crystal's pattern can be another.", "These values may be far off, even in sign, since it is an insulator whose Ru has 3 of one spin's d orbitals, and 2 of the other's, over 80% full.", "Spin–orbit coupling is added to the collinear state by second variation, and then self-consistently. In r²SCAN the spin moments within atomic spheres are Ru ±0.49, O2 ±0.12 μB. Without spin–orbit coupling, and on a rough k-mesh, the gap is about 1.0 eV. With the coupling, the narrowest in the self-consistent runs is 1.02 eV.", "The easiest direction comes out as c. Spins along b cost 0.0049 meV per magnetic atom more, and along a, the hardest, 0.2014. The barrier between the first two is K = 0.0050 MJ/m³, to within about 0.0010 from the k-points and their smearing. K is less than semilocal functionals usually miss by in an insulator, so which direction is easier isn't settled.", "In meV per magnetic atom, the energy along b less that along c is made of +0.0042 from spin–orbit coupling in second variation, +0.0010 from making it self-consistent and −0.0002 from the dipolar fields between the atoms (without a sample's shape). Half the change in each element's spin–orbit energy is Rb −0.0199, Ru −0.0545, O +0.0059. That splits what two elements cause together equally between them, and would add up to the first part if second order were exact. Here the shares add up to −0.0685, which is far from it, so they are at best a rough guide to which element causes the anisotropy.", "Orbital moments are means over a site's atoms, projected on orthogonalised (Löwdin) atomic orbitals, in second variation, and positive where parallel to the atom's spin.", "The dipolar part is summed over the spin density of the run without spin–orbit coupling. It leaves out each atom's field on itself, taking an atom to be all the points that lie nearest to it. With touching spheres as the atoms, it would be +0.0038 meV per magnetic atom, in place of −0.0002.", "In its projected form, r²SCAN sees the spin density only along the direction that is being tested, so a tilt of the spins away from that direction has no exchange field.", "The finest k-mesh has 288 points, with a smearing of 0.05 eV. The directions are compared by their free energies at that smearing. The PAW data and the cutoff, of 594 eV, are the defaults of the DFT code.", "The remaining notes are on the crystal's structure and ground state.", "Without a U, the gap in r²SCAN of a compound with moments on an open d shell can be several times too narrow.", "The ground state leaves out spin–orbit coupling, which is strong on Ru, and can change or remove the moments, and with them the order and any gap."]}, "run_times": {"this_property": ["r²SCAN single point (14 atoms, 36 k-points, spin-polarised): 8 s on 16 vCPUs (Intel Xeon).", "NumPy and SciPy, dipolar sum over the spin density: 5 s on 16 vCPUs (Intel Xeon).", "r²SCAN single point with force-theorem magnetic anisotropy, continued from the converged state (14 atoms, 36 k-points, 288-point k-mesh for the non-self-consistent bands, spin-polarised): 46 s on 16 vCPUs (Intel Xeon).", "r²SCAN+SOC single point, 3 runs (14 atoms, 288 k-points, non-collinear): 94 s to 1.9 min each on 16 vCPUs (Intel Xeon), summing to 5.4 min.", "Together these used 1.7 vCPU-hours."]}}